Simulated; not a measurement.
{"formula": "CaBi3", "space_group": "Cmcm", "property": "plasma frequency and Fermi velocity", "method": {"name": "r²SCAN+rVV10", "program": "The DFT code and BoltzTraP2 26.3.1", "known_error": "In our tests on 28 metals, its plasma frequencies missed the measured ones by 13% in the median and were mostly too high, most of all in the magnets Fe and FeSn, at 1.7 and 2.6 times the measured."}, "notes": ["BoltzTraP2 interpolated the bands from 6888 irreducible k-points. The sums over the Fermi surface are at 300 K, without spin–orbit coupling. The plasma frequency is Drude's, unscreened. All electrons are taken to have one mean free path λ, which isn't calculated. Correlations that make electrons heavier are left out."], "values": {"plasma_frequency_eV": 5.52, "rms_fermi_velocity_1e5_m_per_s": 8.21, "resistivity_times_mean_free_path_1e-16_ohm_m2": 15.8, "lowest_plasma_frequency_eV": 4.54, "highest_plasma_frequency_eV": 5.95, "resistivity_times_mean_free_path_along_best_axis_1e-16_ohm_m2": 13.5, "resistivity_times_mean_free_path_along_worst_axis_1e-16_ohm_m2": 19.4}, "structure": {"cell": {"a": 4.772, "b": 23.396, "c": 4.501}, "sites": [["Ca", "4c", 0, 0.0707, 0.25], ["Bi", "4c", 0, 0.4492, 0.25], ["Bi", "4c", 0, 0.6818, 0.25], ["Bi", "4c", 0, 0.8164, 0.25]], "relaxed_in": "r²SCAN+rVV10", "starting_structure": "a calculated one from the Alexandria database"}, "ground_state": {"method": "r²SCAN+rVV10", "program": "dft", "energy_above_hull_meV_per_atom": 50, "magnetic_order": "none"}, "notes_on_the_results": {"notes": ["The plasma frequency is 5.95 eV along a, 5.95 along c and 4.54 along b, with a root mean square of 5.52. On their own k-mesh, these sums have 0.54 states per eV and atom at the Fermi level.", "The resistivity times λ is 13.5 × 10⁻¹⁶ Ω m² along c, 15.6 along a and 19.4 along b, with a harmonic mean of 15.8."]}, "run_times": {"this_property": ["r²SCAN+rVV10 single point with band energies, 15 runs (8 atoms, 243 k-points): from 9 s (bands at 68 k-points) to 80 s (bands at 1,295 k-points) on 16 vCPUs (AMD EPYC), summing to 6.9 min.", "BoltzTraP2, band interpolation and Boltzmann transport, 5 runs (8 atoms, 7 bands): from 7 s (68 irreducible k-points) to 42 s (2,590 irreducible k-points) on 4 vCPUs (AMD EPYC), summing to 91 s.", "BoltzTraP2, band interpolation and Boltzmann transport (8 atoms, 7 bands, 6,888 irreducible k-points): 2.9 min on 32 vCPUs (AMD EPYC).", "Together these used 3.5 vCPU-hours."]}}